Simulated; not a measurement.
{"formula": "Rh2TiIn", "space_group": "P4/mmm", "property": "plasma frequency and Fermi velocity", "method": {"name": "r²SCAN", "program": "The DFT code and BoltzTraP2 26.3.1", "known_error": "In our tests on 28 metals, its plasma frequencies missed the measured ones by 13% in the median and were mostly too high, most of all in the magnets Fe and FeSn, at 1.7 and 2.6 times the measured."}, "notes": ["BoltzTraP2 interpolated the bands from 288 irreducible k-points. The sums over the Fermi surface are at 300 K, without spin–orbit coupling. The plasma frequency is Drude's, unscreened. All electrons are taken to have one mean free path λ, which isn't calculated. Correlations that make electrons heavier are left out."], "caution": "The crystal's structure or ground state is in some doubt; see the notes after the results.", "values": {"plasma_frequency_eV": 4.07, "rms_fermi_velocity_1e5_m_per_s": 4.15, "resistivity_times_mean_free_path_1e-16_ohm_m2": 13.9, "lowest_plasma_frequency_eV": 2.73, "highest_plasma_frequency_eV": 5.91, "resistivity_times_mean_free_path_along_best_axis_1e-16_ohm_m2": 7.41, "resistivity_times_mean_free_path_along_worst_axis_1e-16_ohm_m2": 24.7}, "structure": {"cell": {"a": 3.062, "c": 6.697}, "sites": [["Rh", "2g", 0, 0, 0.222], ["Ti", "1c", 0.5, 0.5, 0], ["In", "1d", 0.5, 0.5, 0.5]], "relaxed_in": "r²SCAN", "starting_structure": "a calculated one from the Alexandria database"}, "ground_state": {"method": "r²SCAN", "program": "dft", "energy_above_hull_meV_per_atom": 39, "magnetic_order": "none"}, "notes_on_the_results": {"notes": ["The plasma frequency is 2.73 eV in the ab plane and 5.91 along c, with a root mean square of 4.07. On their own k-mesh, these sums have 0.58 states per eV and atom at the Fermi level.", "The resistivity times λ is 24.7 × 10⁻¹⁶ Ω m² in the ab plane and 7.41 along c, with a harmonic mean of 13.9.", "The remaining notes are on the crystal's structure and ground state.", "The crystal lies 39 meV per atom above another structure of this formula, one from OQMD in space group I4/mmm."]}, "run_times": {"this_property": ["r²SCAN single point with band energies, 3 runs (4 atoms, 648 k-points): from 7 s (bands at 126 k-points) to 9 s (bands at 320 k-points) on 4 vCPUs (AMD EPYC), summing to 23 s.", "BoltzTraP2, band interpolation and Boltzmann transport, 2 runs (4 atoms, 5 bands): 5 s (126 irreducible k-points) and 5 s (288 irreducible k-points) on 4 vCPUs (AMD EPYC).", "Together these used 2.2 vCPU-minutes."]}}